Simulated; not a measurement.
{"formula": "Sc4MgZn3", "space_group": "R-3m", "property": "orbital make-up of the electronic states", "method": {"name": "r²SCAN, with Löwdin's projections of the states", "program": "our DFT code", "known_error": "In our tests on 61 crystals, our DFT code and VASP agreed within 0.05 eV on a centre and 1 point on a share nine times in ten, but another choice of orbitals often changes a share by 10 to 60% of itself, and typically moves a centre by 0.1 eV, or by 0.3 for an early metal's d and 0.7 for a metal's p."}, "notes": ["Our DFT code projects the states on free atoms' orbitals, made orthogonal by Löwdin's method, and our own script averages over energy, so counts and shares are approximate.", "A shell's centre is the mean energy of the middle 80% of its filled states, over all its element's atoms, and its marks are the means around their 10% and 90% points. Its count includes its share of the bonds, so a formally empty shell has one too.", "In our tests against measurement (in arXiv:1505.05245 and arXiv:2007.11150), r²SCAN put the d states of Zn and Cd 1.6 to 3.2 eV too high.", "Energies are from the Fermi level, and states are counted down to −17 eV. A shell may have gaps between its marks, so its centre is a mean and needn't be a level. Weight in a distant band can pull a mark far out, and the centre too.", "Densities of states are of both spins, and are converged to about 5%, except beside narrow peaks and in dips. Those at the Fermi level are averaged over about 0.1 eV, so beside a steep edge they take in its tail.", "The rest of the states lies in shells that aren't named, such as most elements' outer s, or in no orbital, as between the atoms. Most metals' empty p shells aren't projected on, so their neighbours' counts and shares take in part of that weight.", "The d shell of Sc is wide enough to take in part of the neighbours' states, so its weight in the filled states and at the Fermi level can be too high."], "structure": {"cell": {"a": 4.792, "c": 23.492}, "sites": [["Sc", "6c", 0, 0, 0.1305], ["Sc", "6c", 0, 0, 0.3814], ["Mg", "3a", 0, 0, 0], ["Zn", "3b", 0, 0, 0.5], ["Zn", "6c", 0, 0, 0.2569]], "relaxed_in": "r²SCAN", "starting_structure": "a calculated one from the Alexandria database"}, "values": {"filled_shells": {"Sc 3d": {"electrons_per_atom": 2.1, "centre_eV": -1.37, "lower_mark_eV": -4.1, "upper_mark_eV": -0.2}, "Zn 3d": {"electrons_per_atom": 9.9, "centre_eV": -7.13, "lower_mark_eV": -7.3, "upper_mark_eV": -7.0}}, "states_at_the_fermi_level_per_eV_per_atom": 0.74, "mean_states_per_eV_per_atom_in_ranges_from_the_fermi_level": {"−1.5 to 0 eV": 0.73, "−0.3 to 0 eV": 0.73, "0 to 0.3 eV": 0.88, "0 to 1.5 eV": 0.87}, "shares_at_the_fermi_level_percent": {"Sc 3d": 79, "Zn 3d": 1, "the rest": 20}, "states_at_the_fermi_level_per_eV_per_atom_of_its_element": {"Sc 3d": 1.18, "Zn 3d": 0.019}}, "ground_state": {"method": "r²SCAN", "program": "our DFT code", "energy_above_hull_meV_per_atom": 12, "magnetic_order": "none"}, "notes_on_the_results": {"notes": ["Within 1.5 eV of the Fermi level the density of states, per eV and atom and averaged over about 0.1 eV, is highest (1.37) at +1.35 eV. Within 1.5 eV of the Fermi level it is lowest (0.41) at +0.75 eV.", "The remaining notes are on the crystal's structure and ground state.", "Another structure of this formula, one built by analogy with a form of Sc₄CoZn₃, in space group P4/mmm, lies 7 meV per atom below the crystal."]}, "run_times": {"this_property": ["Our DFT code, r²SCAN single point with density of states (8 atoms, 9×9×9 k-mesh, 16×16×16 k-mesh for the density of states): 25 s on 16 vCPUs (Intel Xeon)."]}}